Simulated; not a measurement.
{"formula": "Sc2PtS", "space_group": "Cmcm", "property": "Bader charges", "method": {"name": "r²SCAN, with Bader's analysis of the density", "program": "our DFT code", "known_error": "In our tests on over 100 crystals, our DFT code's and VASP's mean charges of an element differed by 0.01 e in the median, and by about 0.3 e at most, in perchlorates, where our DFT code's match a calculation with all the electrons."}, "notes": ["A Bader charge is not an oxidation state: in a salt it's usually smaller, and in an alloy it also counts how the atoms share the space.", "Our own script averages the atoms' charges, and gives any maximum of the density on a bond between two like atoms of a non-metal or metalloid to those atoms.", "Electrons between the atoms, as in an electride, count as an atom's unless the density has a maximum there.", "The values leave out spin–orbit coupling."], "values": {"mean_charges_e": {"Sc": 1.68, "Pt": -1.82, "S": -1.53}, "mean_basin_volumes_Å3": {"Sc": 10.6, "Pt": 27.6, "S": 25.1}}, "structure": {"cell": {"a": 3.615, "b": 21.162, "c": 3.862}, "sites": [["Sc", "4c", 0, 0.069, 0.25], ["Sc", "4c", 0, 0.3181, 0.25], ["Pt", "4c", 0, 0.4499, 0.25], ["S", "4c", 0, 0.1933, 0.25]], "relaxed_in": "r²SCAN", "starting_structure": "a calculated one from the Alexandria database"}, "ground_state": {"method": "r²SCAN", "program": "our DFT code", "energy_above_hull_meV_per_atom": 28, "magnetic_order": "none"}, "run_times": {"this_property": ["Our DFT code, r²SCAN single point with Bader charges (8 atoms, 630 k-points): 27 s on 4 vCPUs (AMD EPYC)."]}}